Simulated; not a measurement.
{"formula": "Zr2MoIn", "space_group": "P4/mmm", "property": "relaxed structure and formation energy", "method": {"name": "r²SCAN", "program": "dft", "known_error": "On alloys and other crystals with few anions or none in our tests, it missed measured formation enthalpies by 0.05 eV per atom and volumes by 1.5% on average. Its competing phases and elements may have used any of our builds. Put on one zero, their energies agreed within 0.13 meV per atom in nine of ten, but about one magnetic run in fifty ended in another state."}, "notes": ["A learned potential took the relaxation's first steps, and DFT finished it. No distortion of lower symmetry was looked for, except any that an order of spins or orbitals brings, so the crystal may be unstable against one.", "The hull is built from a list of measured and predicted phases of these elements, in the same method. Most of those were relaxed by a learned potential and then loosely by DFT, which in a few left the potential's cell as it was.", "In our tests the cohesive energies of 22 transition metals missed by 0.4 eV per atom on average, and a compound carries its elements' errors in proportion.", "The states at the Fermi level are averaged over about 0.1 eV.", "The formation energy is relative to ω-Zr (lower in r²SCAN than its usual form), bcc Mo and tetragonal In.", "Our list of phases has no other structure of this formula, so none was compared."], "values": {"formation_energy_eV_per_atom": -0.282, "energy_above_hull_meV_per_atom": 9, "cohesive_energy_eV_per_atom": 5.13, "band_gap_eV": 0.0, "states_at_fermi_level_per_eV_per_atom": 0.55, "unenhanced_sommerfeld_coefficient_mJ_per_K2_per_mol_of_atoms": 1.31, "density_g_per_cm3": 7.98, "volume_Å3_per_atom": 20.45, "magnetic_order": "none", "dimensions_of_bonding": 3, "is_polar": false, "nearest_neighbours_Å": {"Zr–Mo": 2.89, "Zr–In": 3.08}, "neighbours": {"Zr": "4 Mo at 2.89 Å, 6 Zr (1 at 3.04, 4 at 3.48 and 1 at 3.71 Å) and 4 In at 3.08 Å", "Mo": "8 Zr at 2.89 Å and 2 In at 3.37 Å", "In": "8 Zr at 3.08 Å, 2 Mo at 3.37 Å and 4 In at 3.48 Å"}, "shortest_distances_of_other_pairs_Å": {"Mo–Mo": 3.48}, "lowest_mixture_of_other_formulas": [{"formula": "Zr5In3", "space_group": "I4/mcm", "share_of_atoms": 0.5, "formation_energy_eV_per_atom": -0.375, "structure_is_by_analogy": true}, {"formula": "ZrMo2", "space_group": "Fd-3m", "share_of_atoms": 0.375, "formation_energy_eV_per_atom": -0.13, "structure_is_from": "the Materials Project"}, {"formula": "ZrIn", "space_group": "P4/mmm", "share_of_atoms": 0.125, "formation_energy_eV_per_atom": -0.434, "structure_is_from": "the Materials Project"}], "energy_above_that_mixture_meV_per_atom": 9}, "structure": {"cell": {"a": 3.483, "c": 6.745}, "sites": [["Zr", "2g", 0, 0, 0.2253], ["Mo", "1c", 0.5, 0.5, 0], ["In", "1d", 0.5, 0.5, 0.5]], "relaxed_in": "r²SCAN", "before_relaxation": {"source": "a calculated one, made by putting other elements into a structure from the Materials Project or the Crystallography Open Database and relaxing it with the learned potential PET-OMat", "space_group": "P4/mmm", "cell": {"a": 3.484, "c": 6.821}, "sites": [["Zr", "2g", 0, 0, 0.2238], ["Mo", "1c", 0.5, 0.5, 0], ["In", "1d", 0.5, 0.5, 0.5]]}}, "notes_on_the_results": {"notes": ["No lower state came from starting with parallel or opposed spins."]}, "run_times": {"relaxation_and_ground_state": ["The learned potential PET-MAD, first guess at the structure, which DFT may not use (4 atoms): 12 s on 4 vCPUs (AMD EPYC).", "r²SCAN single point, 11 runs: from 5 s (4 atoms, 500 k-points, light settings) to 18 s (4 atoms, 400 k-points, light settings) on 4 vCPUs, summing to 2.0 min.", "r²SCAN single point (8 atoms, 200 k-points, spin-polarised, light settings): 7 s on 16 vCPUs (AMD EPYC).", "r²SCAN relaxation, 2 runs (4 atoms): 8 s (486 k-points, 6 steps) and 54 s (2,560 k-points, 5 steps) on 4 vCPUs (Intel Xeon).", "r²SCAN single point with band energies (4 atoms, 512 k-points, bands at 242 k-points): 4 s on 16 vCPUs (AMD EPYC).", "Together these used 16 vCPU-minutes."]}}